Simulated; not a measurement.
{"fragment": "TiCl3", "formula": "TiCl3", "face": "C54-TiSi₂(111)", "about": "Part of a network of reactions for the thermal atomic layer deposition of TiSi2 on itself. The slab was cut from the crystal at rev-vdW-DF2's lattice (a = 4.805, b = 8.267, c = 8.541 Å), and is 6.9 Å thick, with its lowest 42% of atoms held and Si outermost. In rev-vdW-DF2 it had the lowest surface energy of 26 endings of 9 low-index faces that aren't polar, each in its smallest cell, at chemical potentials midway between those of the film's equilibria with its two neighbouring solids. In rev-vdW-DF2's tests of this slab with Cl, CO and an adatom, a finer k-mesh than the energies' moved an energy of adsorption by up to 0.01 eV (1.1%), a wider cell (where the site was the same) by 0.006 eV (0.5%), and more held layers by 0.04 eV (3.5%), where the percentages are of those energies' mean size. The film is taken to be this form of the crystal, though it may grow in another, or be amorphous.", "method": "Plane-wave PAW DFT. rev-vdW-DF2 made the structures and vibrations, from starts that learned potentials proposed, and r²SCAN+rVV10, optB88-vdW and RPBE are single points on those structures. optB88-vdW is close kin to rev-vdW-DF2, so their agreement shows little, and RPBE has no dispersion, so it binds large fragments too weakly. A star marks what is adsorbed. Each fragment is alone in its cell on a clean face, where a film that grows is crowded and rough. Energies are electronic, with no zero-point energy unless they say so. The slab is Ti24Si48, with its lowest 30 atoms held, in a cell of 1.36 nm² by 22.5 Å, with a dipole correction. Its k-mesh is 2×2 shifted for structures and 3×3 for energies, which are extrapolated from a Gaussian smearing of 0.2 eV. Each energy had a search for lower electronic states. rev-vdW-DF2's also tested for a magnet, and the other methods have spin only where it found one. Free molecules and solids were relaxed in rev-vdW-DF2 too, in cells and meshes of their own, and each method has one cutoff for them and the slab. Atoms count as bonded within 1.22 times the sum of their covalent radii plus 0.1 Å, and hollows of different stacking aren't told apart. Wavenumbers are with the slab held still, so by the reduced mass the stretch of a bond to one of its atoms is too low, by up to about half where that atom is much the lighter.", "search": "The learned potential PET-MAD relaxed 112 starts, which were made by docking it at random sites. It then tried 64 changes to the lowest. Another learned potential relaxed 144 more starts. DFT relaxed 5 of the proposed structures.", "known_errors": ["Against 9 binding energies of H, O and small molecules on Ru, Rh and Ir, derived from measurements, the mean absolute error was 0.33 eV (29% of the mean size) in rev-vdW-DF2, 0.49 (43%) in r²SCAN+rVV10, 0.33 (29%) in optB88-vdW and 0.29 (25%) in RPBE. In rev-vdW-DF2, all of them were too strong. RPBE's error is mostly that of NH₃ and two alkanes, which it binds too weakly or not at all. In rev-vdW-DF2, 7 differences between them of over 0.2 eV (0.61 on average) were 25% off, and 100% had the right sign. So rev-vdW-DF2 missed our pass mark (0.2 eV and 25%, with differences under 50% off and 85% right in sign). Trends between faces are barely tested. No measured case had a halogen, a precursor or a large ligand, or was on Mo or a compound.", "In all 26 whole reactions that were checked against tabulated enthalpies (of metal halides, carbonyls and RuO₄), all four methods put the way from the gaseous precursor to the film too far uphill, by a mean 1.6 to 1.9 eV a molecule (47% to 57% of the mean size). Their spread doesn't show this error, and how it's shared among the steps is unknown.", "A random 75 early fragments were searched again, about three times as hard and from another seed. In rev-vdW-DF2 that found a state over 0.1 eV lower (3% of a mean formation energy) in 6 of them, by at most 0.8 eV. The larger ones among them had had about 50 to 65 starts on PET-MAD, where later ones have 112."], "first_starts_that_became_something_else_on_PET-MAD": {"TiCl2* + Cl*": 1}, "adsorption_energy_eV": {"reaction": "TiCl3(g) → TiCl3*", "unpaired_electrons_in_the_gas": 1, "rev-vdW-DF2": -1.95, "r²SCAN+rVV10": -1.8, "optB88-vdW": -1.98, "RPBE": -0.89, "range": "1.09 eV, 66% of their mean size (0.18 eV without RPBE)", "signs": "agree"}, "formation_energy_eV": {"reaction": "Ti(solid) + 3 HCl(g) → TiCl3* + 1.5 H2(g)", "rev-vdW-DF2": -4.63, "r²SCAN+rVV10": -4.83, "optB88-vdW": -4.9, "RPBE": -3.72, "range": "1.18 eV, 26% of their mean size (0.27 eV without RPBE)", "signs": "agree"}, "desorption": {"about": "Whole, by detailed balance with an ideal gas, assuming that every collision sticks with no barrier, on 15 sites a nm². It may react sooner. The adsorbate's atoms vibrate harmonically on a rigid slab, with imaginary modes and those under 50 cm⁻¹ raised to that, which understates the entropy of what is loosely bound.", "°C": [200, 300, 400], "rev-vdW-DF2_zero_point_change_on_adsorbing_eV": 0.02, "free_energy_of_adsorption_at_10_Pa_eV": {"rev-vdW-DF2": [-0.64, -0.38, -0.13], "r²SCAN+rVV10": [-0.48, -0.22, 0.03], "optB88-vdW": [-0.67, -0.41, -0.15], "RPBE": [0.42, 0.68, 0.93]}, "log10_rate_constant_per_s": {"rev-vdW-DF2": [-3.0, 0.4, 2.8], "r²SCAN+rVV10": [-1.3, 1.8, 4.0], "optB88-vdW": [-3.3, 0.2, 2.6], "RPBE": [8.3, 9.7, 10.7], "range": [11.6, 9.5, 8.1], "range_without_RPBE": [2.0, 1.6, 1.4]}}, "in_rev-vdW-DF2": {"bonded": "Ti to 2 Si and 1 Ti", "bonds_to_the_slab_Å": {"Ti1–Ti(s)": [2.83], "Ti1–Si(s)": [2.96, 3.04]}, "own_bonds_Å": {"Ti1–Cl2": 2.22, "Ti1–Cl3": 2.22, "Ti1–Cl4": 2.24}, "bader_charge_e": -0.07, "bader_charges_e": {"Ti1": 1.58, "Cl2": -0.55, "Cl3": -0.55, "Cl4": -0.56}, "work_function_eV": {"clean": 4.68, "with_it": 5.15}, "d_band_centre_of_the_bonded_atoms_when_clean_eV": 1.13, "largest_move_of_a_slab_atom_Å": 0.09, "wavenumbers_cm-1": "20 33 40 83 88 90 103 109 176 359 415 431", "poses_and_their_eV_above_it_on_the_structures_mesh": [["Ti to 2 Si and 1 Ti", 0.0], ["Ti to 4 Si and 2 Ti; Cl to 1 Ti (×2)", 0.09], ["Ti to 4 Si and 2 Ti; Cl to 1 Ti; Cl to 1 Si", 0.16], ["Ti to 4 Si and 1 Ti; Cl to 1 Ti (×2)", 0.2]], "structure_Å": "Ti1 0.00 0.00 1.78; Cl2 -1.73 1.03 2.70; Cl3 0.08 -2.11 2.47; Cl4 1.85 1.01 2.52; Ti(s) -0.35 0.39 -1.00; Si(s) 1.54 -1.14 -0.57; Si(s) -1.99 -1.27 0.00"}, "run_times": ["a search for a fragment's poses with the learned potential PET-MAD (76 atoms): 370 s on 16 vCPUs (AMD EPYC).", "relaxations with a learned potential, and not DFT (76 atoms): 19 s on one shared H100.", "rev-vdW-DF2 relaxation of a slab, 6 runs (72 to 76 atoms): 25 to 150 s each on 16 vCPUs (AMD EPYC).", "rev-vdW-DF2 single point on a slab, with a search for lower electronic states, 4 runs (72 to 76 atoms): 15 to 265 s each on 16 vCPUs (AMD EPYC).", "r²SCAN+rVV10 single point on a slab, with a search for lower electronic states, 2 runs (72 to 76 atoms): 68 to 143 s each on 16 vCPUs (AMD EPYC).", "optB88-vdW single point on a slab, with a search for lower electronic states, 2 runs (72 to 76 atoms): 23 to 31 s each on 16 vCPUs (AMD EPYC).", "RPBE single point on a slab, with a search for lower electronic states, 2 runs (72 to 76 atoms): 31 to 33 s each on 16 vCPUs (AMD EPYC).", "rev-vdW-DF2 force constants of an adsorbate by finite differences in the DFT code (76 atoms): 272 s on 16 vCPUs (AMD EPYC)."]}